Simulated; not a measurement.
{"fragment": "Si(CH3)2", "formula": "SiC2H6", "face": "Ru(0001)", "about": "Part of a network of reactions for the thermal atomic layer deposition of Ru on itself. The slab was cut from the crystal at rev-vdW-DF2's lattice (a = 2.711, c = 4.276 Å), and is 6.4 Å thick, with its lowest 50% of atoms held. In rev-vdW-DF2's tests of this slab with Cl, CO and an adatom, a finer k-mesh than the energies' moved an energy of adsorption by up to 0.01 eV (0.5%), a wider cell (where the site was the same) by 0.01 eV (0.6%), and more held layers by 0.07 eV (3.3%), where the percentages are of those energies' mean size.", "method": "Plane-wave PAW DFT. rev-vdW-DF2 made the structures and vibrations, from starts that learned potentials proposed, and r²SCAN+rVV10, optB88-vdW and RPBE are single points on those structures. optB88-vdW is close kin to rev-vdW-DF2, so their agreement shows little, and RPBE has no dispersion, so it binds large fragments too weakly. A star marks what is adsorbed. Each fragment is alone in its cell on a clean face, where a film that grows is crowded and rough. Energies are electronic, with no zero-point energy unless they say so. The slab is Ru64, with its lowest 32 atoms held, in a cell of 1.02 nm² by 22.5 Å, with a dipole correction. Its k-mesh is 2×2 shifted for structures and 3×3 shifted for energies, which are extrapolated from a Gaussian smearing of 0.2 eV. Each energy had a search for lower electronic states. rev-vdW-DF2's also tested for a magnet, and the other methods have spin only where it found one. Free molecules and solids were relaxed in rev-vdW-DF2 too, in cells and meshes of their own, and each method has one cutoff for them and the slab. Atoms count as bonded within 1.22 times the sum of their covalent radii plus 0.1 Å, and hollows of different stacking aren't told apart. Wavenumbers are with the slab held still, so by the reduced mass the stretch of a bond to one of its atoms is too low, by up to about half where that atom is much the lighter.", "search": "The learned potential PET-MAD relaxed 112 starts, which were made by docking it at random sites. It then tried 64 changes to the lowest. Another learned potential relaxed 144 more starts. DFT relaxed 4 of the proposed structures.", "known_errors": ["Against 9 binding energies of H, O and small molecules on Ru, Rh and Ir, derived from measurements, the mean absolute error was 0.33 eV (29% of the mean size) in rev-vdW-DF2, 0.49 (43%) in r²SCAN+rVV10, 0.33 (29%) in optB88-vdW and 0.29 (25%) in RPBE. In rev-vdW-DF2, all of them were too strong. RPBE's error is mostly that of NH₃ and two alkanes, which it binds too weakly or not at all. In rev-vdW-DF2, 7 differences between them of over 0.2 eV (0.61 on average) were 25% off, and 100% had the right sign. So rev-vdW-DF2 missed our pass mark (0.2 eV and 25%, with differences under 50% off and 85% right in sign). Trends between faces are barely tested. No measured case had a halogen, a precursor or a large ligand, or was on Mo or a compound.", "A random 75 early fragments were searched again, about three times as hard and from another seed. In rev-vdW-DF2 that found a state over 0.1 eV lower (3% of a mean formation energy) in 6 of them, by at most 0.8 eV. The larger ones among them had had about 50 to 65 starts on PET-MAD, where later ones have 112."], "formation_energy_eV": {"reaction": "2 CH4(g) + SiH4(g) → Si(CH3)2* + 3 H2(g)", "rev-vdW-DF2": -1.03, "r²SCAN+rVV10": -1.2, "optB88-vdW": -0.92, "RPBE": 0.01, "range": "1.21 eV, 153% of their mean size (0.28 eV without RPBE)", "signs": "too near zero to tell"}, "in_rev-vdW-DF2": {"bonded": "Si to 3 Ru", "bonds_to_the_slab_Å": {"Si5–Ru(s)": [2.41, 2.41, 2.68]}, "own_bonds_Å": {"C1–H2": 1.1, "C1–H3": 1.13, "C1–H4": 1.1, "C1–Si5": 1.93, "Si5–C6": 1.89, "C6–H7": 1.1, "C6–H8": 1.1, "C6–H9": 1.1}, "bader_charge_e": 0.37, "bader_charges_e": {"C1": -0.72, "H2": 0.04, "H3": 0.0, "H4": 0.04, "Si5": 1.65, "C6": -0.69, "H7": 0.02, "H8": 0.02, "H9": 0.02}, "work_function_eV": {"clean": 5.3, "with_it": 4.69}, "d_band_centre_of_the_bonded_atoms_when_clean_eV": -1.46, "largest_move_of_a_slab_atom_Å": 0.07, "wavenumbers_cm-1": "69 77 118 135 158 194 219 293 300 583 647 683 696 711 820 1212 1259 1296 1383 1394 1395 2602 2929 2939 3003 3011 3029", "structure_Å": "C1 0.00 0.00 2.63; H2 -0.54 0.73 3.24; H3 -0.81 -0.47 1.99; H4 0.36 -0.84 3.24; Si5 1.56 0.90 1.93; C6 2.48 1.42 3.49; H7 2.73 0.53 4.10; H8 1.84 2.08 4.10; H9 3.40 1.95 3.24; Ru(s) -0.11 -0.06 0.07; Ru(s) 2.67 -0.09 0.04; Ru(s) 1.26 2.36 0.04"}, "run_times": ["a search for a fragment's poses with the learned potential PET-MAD (73 atoms): 460 s on 16 vCPUs (Intel Xeon).", "relaxations with a learned potential, and not DFT (73 atoms): 23 s on one shared H100.", "rev-vdW-DF2 relaxation of a slab, 5 runs (64 to 73 atoms): 29 to 159 s each on 16 vCPUs (AMD EPYC, Intel Xeon).", "rev-vdW-DF2 single point on a slab, with a search for lower electronic states, 3 runs (64 to 73 atoms): 16 to 310 s each on 16 vCPUs (AMD EPYC).", "r²SCAN+rVV10 single point on a slab, with a search for lower electronic states, 2 runs (64 to 73 atoms): 130 to 259 s each on 16 vCPUs (AMD EPYC, Intel Xeon).", "optB88-vdW single point on a slab, with a search for lower electronic states, 2 runs (64 to 73 atoms): 32 to 170 s each on 16 vCPUs (AMD EPYC, Intel Xeon).", "RPBE single point on a slab, with a search for lower electronic states, 2 runs (64 to 73 atoms): 24 to 37 s each on 16 vCPUs (AMD EPYC).", "rev-vdW-DF2 force constants of an adsorbate by finite differences in the DFT code, 2 runs (73 atoms): 365 to 1,088 s each on 16 vCPUs (AMD EPYC, Intel Xeon)."]}